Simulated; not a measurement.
{"formula": "BaAg2SnSe2S2", "space_group": "C2", "property": "electric field gradients and quadrupole couplings", "method": {"name": "r²SCAN+rVV10", "program": "dft", "known_error": "In our tests on 74 crystals, 83 quadrupole couplings of various elements lay typically 10% from the measured ones, and within 25% four times in five, though small ones can be far off."}, "notes": ["The gradients are for atoms at rest. Vzz is the tensor's principal value of largest size. A coupling is the size of eQVzz/h, for the isotope's tabulated quadrupole moment Q (Stone, IAEA, INDC(NDS)-0833, 2021).", "Spin–orbit coupling is left out, which can move the gradients at and beside Sn. In our tests it moved some heavy elements' by next to nothing, and Bi's in Bi₂Se₃ by over half.", "The remaining notes are on the crystal's structure and ground state.", "r²SCAN+rVV10 puts Cu's and Ag's filled d levels too high, so such a compound's gap is typically 0.6 to 1.1 eV too narrow, and can close."], "caution": "Some of these results are doubtful; see the notes after them.", "structure": {"cell": {"a": 10.948, "b": 6.992, "c": 7.302, "beta": 131.35}, "sites": [["Ag", "4c", 0.1836, 0, 0.6673], ["Ba", "2a", 0, 0.9824, 0], ["Sn", "2b", 0, 0.5044, 0.5], ["Se", "4c", 0.17, 0.2899, 0.8713], ["S", "4c", 0.173, 0.6984, 0.4808]], "relaxed_in": "r²SCAN+rVV10", "starting_structure": "a calculated one from the Open Quantum Materials Database"}, "values": {"sites": {"Ag": {"Vzz_1e21_V_per_m2": -14.0, "asymmetry": 0.54}, "Ba": {"Vzz_1e21_V_per_m2": -2.81, "asymmetry": 0.33, "isotope": "137Ba", "quadrupole_coupling_size_MHz": 16.0, "highest_NQR_line_MHz": 8.17}, "Sn": {"Vzz_1e21_V_per_m2": -1.35, "asymmetry": 0.89}, "Se": {"Vzz_1e21_V_per_m2": 26.2, "asymmetry": 0.74}, "S": {"Vzz_1e21_V_per_m2": 11.3, "asymmetry": 0.79, "Vzz_axis": "towards a neighbouring Sn", "isotope": "33S", "quadrupole_coupling_size_MHz": 18.9, "highest_NQR_line_MHz": 10.4}}}, "ground_state": {"method": "r²SCAN+rVV10", "program": "dft", "energy_above_hull_meV_per_atom": 5, "magnetic_order": "none"}, "notes_on_the_results": {"notes": ["By Löwdin's projections, S's p orbital along the axis of Vzz holds 1.37 electrons, and the two across it 1.71 each on average. These counts move charge from anions to cations, so they compare only between sites with like neighbours, and to about 0.03 electron. In our tests such counts followed large changes of a gradient, but not always those of about 10%.", "Where the asymmetry is near 1, Vzz's sign and axis say little."]}, "run_times": {"this_property": ["r²SCAN+rVV10 single point with electric field gradients (8 atoms, 192 k-points): 34 s on 4 vCPUs (AMD EPYC).", "r²SCAN+rVV10 single point (8 atoms, 192 k-points): 40 s on 4 vCPUs (AMD EPYC).", "Together these used 4.9 vCPU-minutes."]}}